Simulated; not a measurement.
{"formula": "HfTi3Mn2", "space_group": "P4/mmm", "property": "magnetocrystalline anisotropy and orbital moments", "method": {"name": "r²SCAN with spin–orbit coupling, in the projected form, by second variation, summed by tetrahedra", "program": "dft", "known_error": "On 20 ferromagnetic metals in our tests, given their measured structures and orders, it had the measured easy direction for 16 and the anisotropy constant within a factor of two for 10, but another order can reverse its sign. r²SCAN has no unique form for spins that can tilt. On 60 random magnets with small cells, in the DFT code but with smearing, older PAW data and coarser k-meshes, the spin–orbit part in its multicollinear form, which we trust less, differed from the projected form's by a median of 21%, and had the other sign for 6. In the projected form, second variation came within 10% of self-consistent runs for 56 of the 58 of those that had both."}, "notes": ["With so heavy an element, second variation can be a third off a self-consistent result.", "The anisotropy is for 0 K, and includes the dipolar energy. We haven't tested the orbital moments against measurements.", "An element's sites are numbered as they come in the structure.", "The remaining notes are on the crystal's structure and ground state.", "r²SCAN can give a metal moments that are too large, or that the real one lacks, and can choose the wrong order."], "structure": {"cell": {"a": 3.124, "c": 10.049}, "sites": [["Hf", "1a", 0, 0, 0], ["Ti", "1d", 0.5, 0.5, 0.5], ["Ti", "2h", 0.5, 0.5, 0.2017], ["Mn", "2g", 0, 0, 0.3527]], "relaxed_in": "r²SCAN", "starting_structure": "a calculated one from the Alexandria database"}, "values": {"anisotropy_constant_MJ_per_m3": -0.84, "anisotropy_energy_meV_per_magnetic_atom": -0.26, "easy_plane_at_right_angles_to": "c", "direction_is_clear_of_the_k_point_error": true, "field_that_turns_it_out_of_the_plane_T": 7.3, "spin_magnetisation_T": 0.29, "orbital_moments_μB": {"spins along c": {"Hf": -0.025, "Ti1": -0.007, "Ti2": -0.006, "Mn": 0.004}, "spins along a": {"Hf": -0.011, "Ti1": -0.012, "Ti2": -0.028, "Mn": 0.01}}}, "ground_state": {"method": "r²SCAN", "program": "dft", "energy_above_hull_meV_per_atom": 71, "magnetic_order": "ferrimagnetic"}, "notes_on_the_results": {"notes": ["Spin–orbit coupling is added to the collinear state by second variation. In r²SCAN the spin moments within atomic spheres are Hf 0.09, Ti1 −1.03, Ti2 −0.67, Mn 2.79 μB. The magnetic atoms are taken to be those of Mn.", "The spins lie in the plane at right angles to c. Along c they cost 0.258 meV per magnetic atom more, so K = −0.84 MJ/m³, to within about 0.10 from the k-points and how they are summed.", "In meV per magnetic atom, the energy along a less that along c is made of −0.185 from spin–orbit coupling in second variation with smearing, −0.060 from removing the smearing and −0.013 from the dipolar fields between the atoms (without a sample's shape). Half the change in each element's spin–orbit energy is Hf −0.142, Ti −0.060, Mn −0.020. That splits what two elements cause together equally between them, and would add up to the first part if second order were exact.", "Orbital moments are means over a site's atoms, projected on orthogonalised (Löwdin) atomic orbitals, in second variation, and positive where parallel to the atom's spin.", "As a magnet it has no easy axis, and so no magnetic hardness.", "The dipolar part is summed over the spin density of the run without spin–orbit coupling. It leaves out each atom's field on itself, taking an atom to be all the points that lie nearest to it. With touching spheres as the atoms, it would be −0.011 meV per magnetic atom, in place of −0.013.", "In its projected form, r²SCAN sees the spin density only along the direction that is being tested, so a tilt of the spins away from that direction has no exchange field.", "The finest k-mesh has 11,664 points. The directions' energies are summed on it by tetrahedra, which have no smearing but converge more slowly with the k-mesh. The density, the spin and orbital moments and the elements' shares have a Gaussian smearing of 0.1 eV. The PAW data and the cutoff, of 528 eV, are the defaults of the DFT code."]}, "run_times": {"this_property": ["r²SCAN single point (6 atoms, 432 k-points, spin-polarised): 37 s on 4 vCPUs (Intel Xeon).", "NumPy and SciPy, dipolar sum over the spin density: 5 s on 4 vCPUs (Intel Xeon).", "r²SCAN single point with force-theorem magnetic anisotropy, continued from the converged state, 2 runs (6 atoms, 432 k-points, spin-polarised): 4.0 min (3,456-point k-mesh for the non-self-consistent bands) and 8.4 min (11,664-point k-mesh for the non-self-consistent bands) on 4 vCPUs (Intel Xeon).", "Together these used 53 vCPU-minutes."]}}